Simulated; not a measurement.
{"formula": "Bi3TeSe2", "space_group": "P-3m1", "property": "band gap", "method": {"name": "HSE06, without phonons or spin–orbit coupling, but for the values that name the coupling", "program": "dft", "known_error": "In our tests HSE06 closed several narrow gaps, of up to 0.3 eV, and an optical one of 0.75 eV. A zero can also be false where the real crystal has a lower symmetry."}, "notes": ["The calculation keeps the crystal's symmetry, so it could miss a gap that needs orbitals or charges to order, or atoms to pair.", "The change that spin–orbit coupling makes to the gap is from HSE06 made self-consistent with it.", "A gap that the coupling opens usually lies between inverted bands.", "The remaining notes are on the crystal's structure and ground state.", "The ground state's two gaps alone don't show whether spin–orbit coupling has inverted the bands."], "caution": "The crystal's structure or ground state is in some doubt; see the notes after the results.", "values": {"band_gap_eV": 0.0, "band_gap_with_spin_orbit_eV": 0.07}, "structure": {"cell": {"a": 4.292, "c": 23.739}, "sites": [["Bi", "2c", 0, 0, 0.1176], ["Bi", "2d", "1/3", "2/3", 0.2934], ["Bi", "2d", "1/3", "2/3", 0.536], ["Te", "2d", "1/3", "2/3", 0.7939], ["Se", "2c", 0, 0, 0.3565], ["Se", "2d", "1/3", "2/3", 0.056]], "relaxed_in": "r²SCAN+rVV10", "starting_structure": "a calculated one from the Open Quantum Materials Database"}, "ground_state": {"method": "r²SCAN+rVV10", "program": "dft", "energy_above_hull_meV_per_atom": 34, "band_gap_eV": 0.0, "band_gap_with_spin_orbit_eV": 0.06, "magnetic_order": "none"}, "notes_on_the_results": {"notes": ["The valence and conduction bands overlap, by at least 0.03 eV.", "The remaining notes are on the crystal's structure and ground state.", "Another structure of this formula, one from OQMD in space group P-3m1 too but with its atoms arranged differently, lies 31 meV per atom below the crystal.", "The ground state's bands, in r²SCAN+rVV10, touch or overlap only slightly, and that functional can close a real gap."]}, "run_times": {"this_property": ["HSE06 single point with band energies (12 atoms, 98 k-points, bands at 3 k-points): 4.4 min on 16 vCPUs (AMD EPYC).", "HSE06+SOC single point with band energies, 4 runs (12 atoms, 98 k-points): from 14 min (bands at 3 k-points) to 19 min (bands at 15 k-points) on 16 vCPUs (AMD EPYC), summing to 67 min.", "Together these used 19 vCPU-hours."]}}